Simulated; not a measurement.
{"material": "amorphous SiO₂/largely crystalline HfO₂ with an oxide layer of 75% Al and 25% Ca", "family": "dipole layers between amorphous silica and largely crystalline hafnia", "design": {"dopant": "Ca", "codopant": "Al", "share": 75}, "added_cations_1e14_per_cm2": {"Al": 5.44, "Ca": 1.81}, "method": "Learned potentials made this structure. NEP89 quenched the two films, and PET-MAD relaxed them, and then, with every mass set to 25 u, melted the middle of the stack at 5000 K, held it at 3200 K for 4.5 ps, cooled it to 1400 K in 9 ps and then to 100 K, and relaxed it. r²SCAN at 500 eV (PAW, Γ point, dipole correction) then relaxed it for up to 12 steps, towards 0.12 eV/Å. Atoms tagged 0 stayed where the potentials put them, and those tagged 2 moved as one body. The undoped stacks' and crystalline oxides' values were calculated beforehand in the DFT code, with the same PAW files. A threshold shift is the vacuum step of a blank, which is the same stack with a layer of HfO₂, less this stack's.", "check_against_measurements": "This method missed its check: for six elements, differences between mean shifts were 0.32 V off, where 0.25 was allowed and predicting no change gives 0.44. That supports a large change's direction, and not its size. The other quantities are unchecked. Measured with Al alone, in other stacks: +40 mV for each 10¹⁴/cm² (Suarez-Segovia et al., IEEE Electron Device Letters), and +0.12 V for 0.56 nm of its oxide (Zheng et al., IEEE Transactions on Electron Devices, 2022). No measured shift was compared for Ca.", "limits": "There is no silicon channel, gate metal or fixed charge, and the layer was put at the interface by hand. The potentials have no explicit long-range electrostatics. PET-MAD's energies favour large dipoles more than r²SCAN's do, so it probably exaggerates differences between layers. The slab's free faces can set its gap. The melt's height is fixed by an assumed volume for each oxide, which the added thickness mostly repeats.", "note": "This is one small glass. Its step scatters from glass to glass by 0.6 to 1.2 V, depending on the layer, so only the mean of many is a prediction. A state's shares are as the DFT code divides it among the atoms, and another division would give other shares.", "zero_of_the_shifts": "The blank only adds HfO₂ to HfO₂, which should shift nothing, yet its vacuum step lies 0.26 ± 0.05 V from that of the stack with no layer, for an unknown cause. So the zero of these shifts is unsure by about that much, and those from the blank were mostly more negative than the measured ones. This layer's mean shift is negative from the blank and positive from the stack with no layer, so the calculation doesn't show which way it moves a threshold.", "threshold_shift_of_all_cells_V": {"mean": -0.211, "standard_error": 0.076, "cells": 126, "mean_from_the_stack_with_no_layer": 0.06}, "r2SCAN": {"vacuum_step_hafnia_less_silica_eV": -2.663, "slab_gap_eV": 3.65, "highest_filled_state_shares": {"O": 0.96, "Si": 0.03, "Hf": 0.0, "Ca": 0.0, "Al": 0.01}, "lowest_empty_state_shares": {"O": 0.43, "Si": 0.0, "Hf": 0.57, "Ca": 0.0, "Al": 0.0}, "threshold_shift_V": 0.983, "largest_force_left_eV_per_angstrom": 0.114, "dopants": {"Al": {"effective_coordination_number": 4.28, "oxygen_bond_angstrom": 1.786, "share_of_its_oxygens_on_Si": 0.61, "share_of_its_oxygens_on_Hf": 0.52}, "Ca": {"effective_coordination_number": 5.13, "oxygen_bond_angstrom": 2.415, "share_of_its_oxygens_on_Si": 0.82, "share_of_its_oxygens_on_Hf": 0.64}}, "Si_O_Si_bridges": 38, "oxygens_on_one_Si": 20, "O_O_bonds": 0}, "structure_from_the_learned_potentials": {"cell_angstrom": [10.5, 10.5, 29.0], "elements": "O O Si O O Si O Si Si O O O Si O O O O O O O O O O Si O O O O O Si Si O Si Si O O O O Si O O O O Si Si O Si Si Si O O Si Si O Si O O O Si O O O Si O Si O O Si O O O Si O O Hf O O O Hf O Hf O O O O O O Hf O O Hf O O O O O Hf O Hf O Hf O Hf O Hf Hf O Hf Hf Hf O Hf O O Hf O O Hf O Hf O Hf O O O O O O O O Hf Hf O Hf O O O O Hf O Hf O O O Ca Al O O O O O Al Al O Ca O Al Al O O O Al O", "tags": "1011100100000111101111000110011001011110001000101000001011010010000110101212212112111221121111211222112222122221212121221122122111121112222112121111111111111111111", "positions_angstrom": [[6.482, 7.341, 11.608], [4.267, 9.809, 9.044], [2.697, 2.726, 10.644], [10.23, 5.369, 15.268], [1.52, 2.456, 11.706], [1.011, 0.326, 6.997], [6.202, 9.382, 7.123], [9.23, 9.883, 12.331], [4.406, 6.244, 7.465], [1.91, 1.123, 5.895], [3.037, 5.492, 7.856], [6.726, 3.792, 5.436], [10.164, 8.204, 6.884], [1.041, 6.952, 10.455], [9.455, 0.814, 11.616], [4.81, 1.891, 13.798], [9.4, 3.27, 11.859], [7.624, 4.59, 7.854], [2.319, 9.227, 10.699], [8.998, 9.758, 13.919], [4.102, 3.2, 11.204], [2.921, 1.238, 10.084], [8.337, 10.475, 8.114], [10.288, 6.881, 9.425], [7.386, 8.302, 9.162], [2.03, 3.827, 9.616], [8.07, 9.238, 11.456], [5.408, 3.419, 7.717], [9.9, 5.67, 8.419], [5.405, 3.324, 14.166], [5.97, 7.838, 13.12], [10.489, 1.35, 7.702], [3.357, 1.663, 6.422], [1.389, 8.175, 11.482], [8.288, 2.269, 6.782], [0.107, 8.999, 12.095], [1.961, 7.592, 12.866], [5.758, 8.257, 16.484], [7.703, 7.887, 10.674], [9.252, 4.658, 5.932], [2.946, 2.609, 7.703], [0.332, 9.541, 6.271], [4.683, 6.961, 13.501], [2.288, 4.052, 8.031], [7.985, 3.82, 6.464], [8.599, 2.178, 9.418], [8.533, 2.059, 11.068], [4.647, 9.438, 7.503], [2.808, 10.259, 9.556], [0.233, 6.815, 6.249], [1.908, 10.267, 8.221], [6.268, 4.406, 8.707], [8.918, 1.454, 8.02], [4.84, 5.424, 6.1], [1.129, 4.816, 14.716], [10.433, 8.205, 8.498], [1.467, 0.094, 16.0], [6.576, 4.064, 10.192], [7.622, 9.087, 7.777], [9.009, 6.921, 10.499], [4.16, 0.255, 6.65], [5.475, 5.844, 8.674], [0.334, 2.965, 12.617], [4.175, 7.852, 7.256], [10.364, 5.351, 6.887], [8.543, 8.26, 6.724], [1.026, 4.237, 7.03], [2.864, 9.753, 16.198], [5.609, 9.4, 13.416], [4.233, 2.712, 5.506], [7.036, 1.943, 11.613], [5.255, 3.833, 6.121], [2.978, 6.002, 17.669], [6.717, 0.782, 23.504], [7.192, 2.386, 19.477], [6.72, 4.281, 23.514], [1.466, 0.779, 23.505], [0.405, 0.746, 20.016], [2.762, 9.522, 23.136], [3.003, 9.172, 17.808], [6.758, 5.945, 19.453], [9.488, 2.529, 21.745], [5.483, 1.283, 19.794], [0.18, 2.842, 17.675], [5.656, 5.825, 17.746], [9.159, 7.781, 23.557], [6.766, 6.028, 21.552], [6.177, 4.084, 16.83], [9.19, 0.733, 16.46], [6.762, 9.531, 21.547], [1.535, 5.776, 19.286], [8.538, 1.081, 19.328], [0.13, 5.938, 17.848], [5.549, 4.097, 19.912], [6.766, 2.538, 21.55], [6.83, 2.235, 17.442], [9.376, 4.514, 16.997], [1.514, 6.025, 21.552], [2.764, 2.525, 23.138], [6.718, 7.782, 23.506], [9.639, 7.794, 17.976], [4.102, 0.089, 15.711], [8.014, 9.528, 23.131], [4.234, 9.524, 21.745], [0.1, 0.779, 22.031], [8.015, 2.527, 23.135], [2.626, 1.247, 19.041], [8.014, 6.028, 23.137], [2.763, 6.023, 23.14], [0.099, 7.778, 22.031], [3.908, 7.775, 23.562], [4.094, 2.659, 19.23], [3.912, 4.274, 23.564], [8.37, 6.957, 19.199], [5.348, 7.776, 22.034], [0.95, 7.754, 19.645], [4.237, 6.026, 21.752], [0.354, 1.811, 15.835], [1.466, 7.775, 23.507], [0.103, 4.279, 22.035], [2.572, 3.961, 19.519], [1.639, 9.78, 19.38], [9.159, 0.776, 23.556], [9.486, 9.529, 21.739], [7.717, 5.236, 16.198], [3.907, 0.77, 23.558], [1.517, 2.535, 21.551], [1.746, 3.618, 15.716], [0.15, 4.366, 19.955], [4.186, 3.433, 17.426], [4.556, 7.532, 17.8], [5.353, 4.278, 22.039], [7.842, 4.254, 18.625], [1.013, 2.574, 19.451], [4.678, 4.362, 15.251], [4.239, 2.528, 21.751], [1.512, 9.526, 21.548], [9.162, 4.276, 23.558], [5.348, 0.776, 22.032], [5.319, 7.511, 19.668], [7.552, 8.874, 15.614], [1.47, 4.278, 23.513], [0.039, 9.628, 18.199], [9.487, 6.028, 21.748], [8.029, 5.207, 13.946], [3.212, 4.612, 16.358], [6.856, 0.322, 15.311], [6.003, 4.18, 12.946], [2.672, 8.383, 15.337], [0.269, 1.953, 13.888], [9.109, 2.999, 15.678], [3.122, 7.197, 14.094], [7.751, 1.743, 15.9], [8.018, 9.156, 17.684], [0.397, 8.709, 14.548], [9.382, 7.912, 16.004], [8.994, 0.043, 18.052], [5.284, 0.3, 14.44], [2.442, 5.77, 14.936], [0.836, 4.424, 13.187], [7.226, 7.435, 14.128], [5.812, 3.217, 11.46], [6.733, 3.033, 15.083]]}, "structure_after_r2SCAN": {"cell_angstrom": [10.5, 10.5, 29.0], "elements": "O O Si O O Si O Si Si O O O Si O O O O O O O O O O Si O O O O O Si Si O Si Si O O O O Si O O O O Si Si O Si Si Si O O Si Si O Si O O O Si O O O Si O Si O O Si O O O Si O O Hf O O O Hf O Hf O O O O O O Hf O O Hf O O O O O Hf O Hf O Hf O Hf O Hf Hf O Hf Hf Hf O Hf O O Hf O O Hf O Hf O Hf O O O O O O O O Hf Hf O Hf O O O O Hf O Hf O O O Ca Al O O O O O Al Al O Ca O Al Al O O O Al O", "tags": "1011100100000111101111000110011001011110001000101000001011010010000110101212212112111221121111211222112222122221212121221122122111121112222112121111111111111111111", "positions_angstrom": [[6.514, 7.328, 11.602], [4.267, 9.809, 9.044], [2.725, 2.734, 10.63], [10.353, 5.378, 15.23], [1.531, 2.412, 11.666], [1.011, 0.326, 6.997], [6.202, 9.382, 7.123], [9.254, 9.881, 12.296], [4.406, 6.244, 7.465], [1.91, 1.123, 5.895], [3.037, 5.492, 7.856], [6.726, 3.792, 5.436], [10.164, 8.204, 6.884], [1.052, 6.95, 10.449], [9.48, 0.818, 11.599], [4.932, 1.893, 13.768], [9.422, 3.267, 11.873], [7.624, 4.59, 7.854], [2.321, 9.264, 10.695], [9.042, 9.756, 13.891], [4.108, 3.228, 11.235], [2.989, 1.257, 10.065], [8.337, 10.475, 8.114], [10.288, 6.881, 9.425], [7.386, 8.302, 9.162], [2.039, 3.829, 9.619], [8.079, 9.241, 11.443], [5.408, 3.419, 7.717], [9.9, 5.67, 8.419], [5.513, 3.331, 14.129], [6.059, 7.819, 13.121], [10.489, 1.35, 7.702], [3.357, 1.663, 6.422], [1.414, 8.182, 11.451], [8.288, 2.269, 6.782], [0.12, 8.986, 12.066], [2.015, 7.633, 12.843], [5.881, 8.287, 16.43], [7.718, 7.887, 10.663], [9.252, 4.658, 5.932], [2.946, 2.609, 7.703], [0.332, 9.541, 6.271], [4.76, 6.971, 13.512], [2.288, 4.052, 8.031], [7.985, 3.82, 6.464], [8.599, 2.178, 9.418], [8.551, 2.062, 11.06], [4.647, 9.438, 7.503], [2.82, 10.282, 9.542], [0.233, 6.815, 6.249], [1.908, 10.267, 8.221], [6.268, 4.406, 8.707], [8.918, 1.454, 8.02], [4.84, 5.424, 6.1], [1.239, 4.823, 14.661], [10.433, 8.205, 8.498], [1.576, 0.116, 15.98], [6.594, 4.064, 10.187], [7.622, 9.087, 7.777], [9.025, 6.924, 10.507], [4.16, 0.255, 6.65], [5.475, 5.844, 8.674], [0.377, 2.956, 12.59], [4.175, 7.852, 7.256], [10.364, 5.351, 6.887], [8.543, 8.26, 6.724], [1.026, 4.237, 7.03], [2.973, 9.772, 16.162], [5.75, 9.389, 13.438], [4.233, 2.712, 5.506], [7.056, 1.941, 11.607], [5.255, 3.833, 6.121], [3.117, 6.025, 17.61], [6.906, 0.817, 23.451], [7.342, 2.421, 19.423], [6.909, 4.316, 23.461], [1.654, 0.815, 23.452], [0.563, 0.784, 19.964], [2.95, 9.557, 23.082], [3.126, 9.197, 17.762], [6.9, 5.969, 19.398], [9.676, 2.565, 21.692], [5.64, 1.317, 19.756], [0.329, 2.881, 17.632], [5.797, 5.859, 17.693], [9.347, 7.817, 23.504], [6.954, 6.063, 21.499], [6.298, 4.122, 16.767], [9.307, 0.754, 16.421], [6.951, 9.567, 21.494], [1.689, 5.814, 19.215], [8.684, 1.111, 19.274], [0.281, 5.976, 17.789], [5.713, 4.122, 19.861], [6.955, 2.573, 21.497], [6.937, 2.277, 17.4], [9.507, 4.546, 16.967], [1.702, 6.061, 21.499], [2.953, 2.561, 23.085], [6.906, 7.818, 23.452], [9.774, 7.819, 17.892], [4.205, 0.112, 15.672], [8.202, 9.563, 23.078], [4.422, 9.559, 21.692], [0.288, 0.815, 21.978], [8.203, 2.563, 23.082], [2.773, 1.278, 18.97], [8.203, 6.064, 23.084], [2.951, 6.058, 23.087], [0.288, 7.814, 21.978], [4.096, 7.811, 23.509], [4.234, 2.677, 19.176], [4.101, 4.309, 23.511], [8.515, 6.953, 19.108], [5.537, 7.811, 21.981], [1.111, 7.784, 19.615], [4.425, 6.061, 21.698], [0.472, 1.837, 15.804], [1.654, 7.81, 23.454], [0.291, 4.314, 21.982], [2.734, 3.997, 19.482], [1.773, 9.805, 19.322], [9.347, 0.811, 23.503], [9.674, 9.565, 21.686], [7.85, 5.264, 16.16], [4.095, 0.806, 23.505], [1.705, 2.571, 21.498], [1.861, 3.628, 15.663], [0.313, 4.399, 19.904], [4.31, 3.479, 17.391], [4.713, 7.566, 17.754], [5.542, 4.313, 21.986], [7.996, 4.274, 18.586], [1.166, 2.609, 19.397], [4.791, 4.373, 15.21], [4.427, 2.563, 21.698], [1.701, 9.562, 21.495], [9.35, 4.312, 23.505], [5.536, 0.811, 21.979], [5.479, 7.544, 19.623], [7.679, 8.896, 15.538], [1.658, 4.314, 23.46], [0.159, 9.649, 18.169], [9.675, 6.064, 21.695], [8.139, 5.172, 13.895], [3.331, 4.638, 16.303], [6.962, 0.35, 15.3], [6.085, 4.192, 12.909], [2.758, 8.408, 15.299], [0.326, 1.956, 13.868], [9.217, 3.023, 15.669], [3.189, 7.224, 14.051], [7.864, 1.768, 15.867], [8.154, 9.166, 17.62], [0.503, 8.774, 14.482], [9.514, 7.925, 15.932], [9.116, 0.057, 18.006], [5.403, 0.308, 14.42], [2.549, 5.776, 14.878], [0.922, 4.409, 13.144], [7.33, 7.4, 14.098], [5.827, 3.212, 11.44], [6.858, 3.066, 15.032]]}, "run_times": ["melt and quench of 2 cells with the learned potential PET-MAD, 64 runs (163 atoms): 1,989 to 5,285 s each on 4 vCPUs (AMD EPYC, Intel Xeon).", "r²SCAN relaxation, 127 runs (163 atoms): 100 to 832 s each on 16 vCPUs (AMD EPYC, Intel Xeon).", "HSE06 single point, 4 runs (163 atoms): 403 to 799 s each on 16 vCPUs (AMD EPYC, Intel Xeon)."]}